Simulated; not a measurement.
{"material": "amorphous SiO₂/largely crystalline HfO₂ with an oxide layer of 75% La and 25% Sm", "family": "dipole layers between amorphous silica and largely crystalline hafnia", "design": {"dopant": "La", "codopant": "Sm", "share": 25}, "added_cations_1e14_per_cm2": {"La": 5.44, "Sm": 1.81}, "method": "Learned potentials made this structure. NEP89 quenched the two films, and PET-MAD relaxed them, and then, with every mass set to 25 u, melted the middle of the stack at 5000 K, held it at 3200 K for 4.5 ps, cooled it to 1400 K in 9 ps and then to 100 K, and relaxed it. r²SCAN in our DFT code at 500 eV (PAW, Γ point, dipole correction) then relaxed it for up to 12 steps, towards 0.12 eV/Å. Atoms tagged 0 stayed where the potentials put them, and those tagged 2 moved as one body. The undoped stacks' and crystalline oxides' values were calculated beforehand in our DFT code, with the same PAW files. A threshold shift is the vacuum step of a blank, which is the same stack with a layer of HfO₂, less this stack's. The learned potential is poor for open 4f shells, so it melted Y in place of Sm, and only the DFT relaxation tells the two apart. There Sm is trivalent, with its 4f electrons held in the core, so their levels are left out of the gap.", "check_against_measurements": "This method missed its check: for six elements, differences between mean shifts were 0.32 V off, where 0.25 was allowed and predicting no change gives 0.44. That supports a large change's direction, and not its size. The other quantities are unchecked. No measured shift was compared for Sm.", "limits": "There is no silicon channel, gate metal or fixed charge, and the layer was put at the interface by hand. The potentials have no explicit long-range electrostatics. PET-MAD's energies favour large dipoles more than r²SCAN's do, so it probably exaggerates differences between layers. The slab's free faces can set its gap. The melt's height is fixed by an assumed volume for each oxide, which the added thickness mostly repeats.", "note": "This is one small glass. Its step scatters from glass to glass by 0.6 to 1.2 V, depending on the layer, so only the mean of many is a prediction. A state's shares are as our DFT code divides it among the atoms, and another division would give other shares.", "caution": "Some of these results are doubtful; see the notes after them.", "zero_of_the_shifts": "The blank only adds HfO₂ to HfO₂, which should shift nothing, yet its vacuum step lies 0.26 ± 0.05 V from that of the stack with no layer, for an unknown cause. So the zero of these shifts is unsure by about that much, and those from the blank were mostly more negative than the measured ones.", "threshold_shift_of_all_cells_V": {"mean": -0.629, "standard_error": 0.072, "cells": 127, "mean_from_the_stack_with_no_layer": -0.373}, "r2SCAN": {"vacuum_step_hafnia_less_silica_eV": -1.454, "slab_gap_eV": 3.84, "highest_filled_state_shares": {"O": 0.94, "Si": 0.03, "Hf": 0.0, "La": 0.03, "Sm": 0.0}, "lowest_empty_state_shares": {"O": 0.39, "Si": 0.0, "Hf": 0.6, "La": 0.0, "Sm": 0.0}, "threshold_shift_V": 0.72, "largest_force_left_eV_per_angstrom": 0.103, "dopants": {"La": {"effective_coordination_number": 5.31, "oxygen_bond_angstrom": 2.405, "share_of_its_oxygens_on_Si": 0.48, "share_of_its_oxygens_on_Hf": 0.66}, "Sm": {"effective_coordination_number": 6.02, "oxygen_bond_angstrom": 2.368, "share_of_its_oxygens_on_Si": 0.18, "share_of_its_oxygens_on_Hf": 0.82}}, "Si_O_Si_bridges": 41, "oxygens_on_one_Si": 14, "O_O_bonds": 0}, "structure_from_the_learned_potentials": {"cell_angstrom": [10.5, 10.5, 29.0], "elements": "O O Si O O O O O O O Si O O O Si Si O O Si Si O O Si Si O O Si O Si Si O Si Si Si Si Si O Si Si O Si O Si O O O O O Si O O O O O O Si O O O O O O O Si O O Si O O O O O O Hf Hf Hf O O O Hf O O O O O Hf O O O Hf Hf Hf O O O Hf O O O O O Hf O O O O O O O Hf O O O O Hf O Hf O O Hf Hf O O O Hf O O O O O Hf O Hf Hf Hf Hf O Hf O O O Hf O Hf La La Sm La O O O O La O O O O La Sm O O La O O", "tags": "10100010110100101111011010000011100011111111101011110000100000100001011122112221211122111112122221211212212122121111121221112222222111121112222111111111111111111111", "positions_angstrom": [[8.424, 8.684, 9.889], [10.096, 2.97, 5.946], [0.833, 9.888, 11.059], [10.276, 7.886, 8.069], [8.275, 9.634, 7.426], [0.673, 5.413, 7.188], [8.428, 5.164, 10.074], [6.567, 9.819, 5.281], [1.191, 6.298, 9.618], [2.282, 9.735, 11.693], [7.968, 6.648, 6.295], [6.257, 4.499, 11.279], [10.433, 0.871, 7.491], [6.603, 4.826, 8.287], [6.699, 4.83, 12.896], [10.237, 1.318, 5.936], [3.716, 1.901, 11.05], [9.058, 1.471, 13.326], [2.053, 0.171, 15.425], [1.645, 5.056, 10.576], [8.426, 7.992, 5.439], [10.384, 8.763, 11.616], [9.532, 1.237, 14.858], [3.906, 7.888, 7.845], [8.253, 5.082, 12.978], [9.047, 0.356, 5.312], [1.273, 0.52, 8.322], [5.052, 3.951, 6.466], [8.095, 9.594, 5.813], [8.754, 8.41, 8.378], [9.245, 2.731, 15.502], [5.167, 7.888, 10.488], [3.203, 2.558, 9.692], [2.573, 0.771, 5.782], [4.541, 2.48, 6.916], [5.128, 10.182, 5.946], [4.367, 7.596, 11.848], [9.147, 1.315, 11.709], [7.612, 9.229, 11.191], [7.71, 6.208, 18.944], [6.79, 5.238, 9.895], [6.012, 9.275, 10.719], [4.854, 7.399, 13.425], [2.81, 4.145, 9.935], [1.884, 5.681, 12.025], [2.347, 10.496, 7.217], [7.08, 0.506, 19.8], [4.578, 6.407, 7.696], [9.409, 3.838, 9.95], [0.262, 4.193, 10.734], [6.194, 6.727, 10.043], [8.775, 2.6, 10.768], [7.896, 7.128, 7.864], [5.435, 1.147, 6.628], [3.135, 2.264, 6.12], [9.962, 4.317, 6.908], [0.143, 0.862, 11.365], [4.354, 2.448, 8.523], [2.32, 7.533, 7.606], [6.473, 6.124, 5.938], [8.878, 5.3, 6.185], [1.109, 0.936, 5.101], [4.082, 8.319, 9.384], [0.96, 6.769, 8.082], [9.624, 3.639, 8.355], [4.681, 8.892, 6.832], [5.628, 5.337, 7.089], [1.868, 1.853, 9.047], [3.78, 10.468, 5.022], [7.762, 8.22, 12.39], [3.559, 6.982, 14.308], [0.983, 9.901, 9.42], [5.869, 5.797, 21.967], [7.124, 2.295, 23.548], [8.585, 4.154, 18.511], [6.124, 2.23, 19.845], [8.592, 5.799, 22.154], [5.87, 2.296, 21.966], [5.832, 0.546, 23.923], [1.905, 5.893, 14.041], [5.83, 7.552, 23.923], [9.812, 0.556, 20.254], [7.544, 4.808, 16.696], [9.946, 7.546, 20.366], [0.577, 4.048, 23.915], [9.708, 7.548, 22.442], [6.258, 3.667, 14.018], [10.143, 5.438, 17.963], [10.115, 4.09, 20.243], [3.34, 0.834, 18.527], [6.98, 6.803, 17.1], [7.126, 9.294, 23.548], [5.136, 5.696, 18.16], [3.344, 2.298, 22.163], [5.872, 9.293, 21.965], [9.706, 4.048, 22.44], [0.578, 0.547, 23.916], [5.116, 7.536, 20.26], [8.594, 9.297, 22.155], [4.755, 4.061, 20.323], [0.2, 6.864, 14.098], [4.456, 7.55, 22.453], [7.412, 2.484, 17.839], [8.273, 7.546, 23.972], [3.018, 4.048, 23.975], [3.528, 3.939, 16.529], [5.83, 4.05, 23.924], [3.089, 0.556, 14.233], [8.271, 4.048, 23.967], [1.869, 9.296, 23.548], [2.344, 5.355, 18.977], [0.576, 7.548, 23.916], [1.77, 0.344, 19.651], [1.933, 9.147, 15.921], [6.076, 5.721, 19.957], [4.792, 2.269, 18.343], [0.568, 2.154, 19.847], [0.62, 5.792, 21.959], [0.572, 0.81, 15.038], [1.87, 5.795, 23.547], [7.125, 5.798, 23.548], [1.507, 7.758, 18.835], [6.979, 8.994, 18.09], [9.951, 2.482, 18.215], [9.707, 0.548, 22.442], [3.342, 9.3, 22.163], [3.018, 0.548, 23.978], [3.342, 5.799, 22.161], [0.617, 2.296, 21.961], [8.273, 0.546, 23.97], [4.458, 0.548, 22.454], [5.456, 7.717, 16.277], [7.258, 2.957, 15.778], [0.47, 9.224, 19.726], [5.727, 9.396, 19.642], [4.458, 4.05, 22.451], [8.136, 7.787, 15.881], [3.779, 4.114, 18.47], [1.658, 6.08, 16.138], [0.619, 9.293, 21.961], [8.59, 2.297, 22.154], [1.871, 2.297, 23.547], [3.016, 7.548, 23.976], [0.603, 5.986, 19.676], [9.558, 6.753, 12.076], [1.069, 3.793, 16.564], [6.616, 9.498, 15.5], [4.004, 2.699, 14.712], [5.378, 8.89, 13.815], [2.218, 2.731, 18.839], [4.216, 9.544, 18.268], [5.849, 6.13, 13.404], [3.355, 7.42, 17.155], [5.99, 1.423, 15.532], [7.935, 0.292, 11.391], [1.92, 3.921, 14.41], [4.597, 0.623, 20.313], [4.175, 10.482, 12.168], [8.528, 0.434, 18.165], [7.291, 3.919, 20.037], [8.559, 0.251, 15.719], [10.432, 7.764, 16.291], [10.055, 9.46, 18.008], [2.589, 1.153, 16.639]]}, "structure_after_r2SCAN": {"cell_angstrom": [10.5, 10.5, 29.0], "elements": "O O Si O O O O O O O Si O O O Si Si O O Si Si O O Si Si O O Si O Si Si O Si Si Si Si Si O Si Si O Si O Si O O O O O Si O O O O O O Si O O O O O O O Si O O Si O O O O O O Hf Hf Hf O O O Hf O O O O O Hf O O O Hf Hf Hf O O O Hf O O O O O Hf O O O O O O O Hf O O O O Hf O Hf O O Hf Hf O O O Hf O O O O O Hf O Hf Hf Hf Hf O Hf O O O Hf O Hf La La Sm La O O O O La O O O O La Sm O O La O O", "tags": "10100010110100101111011010000011100011111111101011110000100000100001011122112221211122111112122221211212212122121111121221112222222111121112222111111111111111111111", "positions_angstrom": [[8.545, 8.694, 9.914], [10.096, 2.97, 5.946], [0.899, 10.026, 11.042], [10.276, 7.886, 8.069], [8.275, 9.634, 7.426], [0.673, 5.413, 7.188], [8.471, 5.253, 10.02], [6.567, 9.819, 5.281], [1.142, 6.349, 9.633], [2.399, 9.996, 11.571], [7.968, 6.648, 6.295], [6.306, 4.628, 11.276], [10.433, 0.871, 7.491], [6.603, 4.826, 8.287], [6.816, 5.012, 12.85], [10.237, 1.318, 5.936], [3.774, 2.144, 11.071], [9.141, 1.645, 13.25], [2.271, 0.451, 15.29], [1.664, 5.089, 10.53], [8.426, 7.992, 5.439], [10.512, 8.941, 11.752], [9.742, 1.399, 14.73], [3.906, 7.888, 7.845], [8.376, 5.197, 12.927], [9.047, 0.356, 5.312], [1.273, 0.52, 8.322], [5.052, 3.951, 6.466], [8.095, 9.594, 5.813], [8.754, 8.41, 8.378], [9.429, 2.854, 15.441], [5.257, 7.97, 10.435], [3.2, 2.625, 9.663], [2.573, 0.771, 5.782], [4.541, 2.48, 6.916], [5.128, 10.182, 5.946], [4.47, 7.722, 11.808], [9.184, 1.424, 11.646], [7.702, 9.294, 11.18], [7.911, 6.533, 18.796], [6.832, 5.309, 9.864], [6.124, 9.345, 10.644], [5.004, 7.593, 13.373], [2.766, 4.212, 9.759], [2.043, 5.716, 11.942], [2.347, 10.496, 7.217], [7.292, 0.825, 19.707], [4.578, 6.407, 7.696], [9.42, 3.908, 9.937], [0.277, 4.246, 10.737], [6.258, 6.818, 9.983], [8.735, 2.696, 10.737], [7.896, 7.128, 7.864], [5.435, 1.147, 6.628], [3.135, 2.264, 6.12], [9.962, 4.317, 6.908], [0.17, 0.997, 11.248], [4.354, 2.448, 8.523], [2.32, 7.533, 7.606], [6.473, 6.124, 5.938], [8.878, 5.3, 6.185], [1.109, 0.936, 5.101], [4.14, 8.376, 9.356], [0.96, 6.769, 8.082], [9.624, 3.639, 8.355], [4.681, 8.892, 6.832], [5.628, 5.337, 7.089], [1.894, 1.826, 9.074], [3.78, 10.468, 5.022], [7.857, 8.301, 12.383], [3.711, 7.167, 14.245], [0.956, 9.887, 9.402], [6.134, 6.144, 21.838], [7.389, 2.642, 23.419], [8.812, 4.488, 18.435], [6.368, 2.562, 19.698], [8.857, 6.146, 22.024], [6.135, 2.643, 21.837], [6.097, 0.894, 23.794], [2.052, 6.098, 13.938], [6.095, 7.899, 23.794], [10.069, 0.887, 20.132], [7.772, 5.071, 16.552], [10.173, 7.888, 20.237], [0.842, 4.395, 23.786], [9.973, 7.895, 22.312], [6.358, 3.871, 13.973], [10.331, 5.81, 17.881], [10.352, 4.428, 20.138], [3.566, 1.162, 18.384], [7.147, 7.002, 16.94], [7.391, 9.641, 23.419], [5.358, 5.985, 18.043], [3.609, 2.646, 22.034], [6.137, 9.64, 21.836], [9.971, 4.395, 22.311], [0.843, 0.894, 23.786], [5.354, 7.879, 20.129], [8.859, 9.644, 22.026], [4.982, 4.399, 20.201], [0.332, 7.018, 13.92], [4.721, 7.898, 22.324], [7.629, 2.828, 17.779], [8.538, 7.893, 23.842], [3.283, 4.395, 23.846], [3.751, 4.283, 16.412], [6.095, 4.397, 23.794], [3.369, 0.798, 14.143], [8.536, 4.395, 23.838], [2.134, 9.644, 23.419], [2.497, 5.623, 18.687], [0.841, 7.895, 23.786], [2.019, 0.685, 19.536], [2.162, 9.43, 15.79], [6.298, 6.057, 19.831], [5.022, 2.591, 18.199], [0.817, 2.477, 19.733], [0.885, 6.139, 21.83], [0.809, 1.02, 14.777], [2.135, 6.142, 23.418], [7.39, 6.145, 23.419], [1.915, 8.072, 18.942], [7.16, 9.356, 17.923], [10.204, 2.848, 18.117], [9.972, 0.896, 22.313], [3.607, 9.647, 22.033], [3.282, 0.895, 23.848], [3.607, 6.146, 22.032], [0.882, 2.643, 21.832], [8.538, 0.893, 23.841], [4.723, 0.896, 22.325], [5.612, 7.927, 16.163], [7.473, 3.23, 15.678], [0.772, 9.533, 19.624], [5.932, 9.736, 19.48], [4.723, 4.397, 22.322], [8.295, 7.994, 15.752], [4.015, 4.421, 18.344], [1.766, 6.418, 16.001], [0.884, 9.64, 21.831], [8.855, 2.644, 22.025], [2.136, 2.644, 23.418], [3.281, 7.895, 23.847], [0.845, 6.334, 19.558], [9.67, 6.869, 11.943], [1.273, 4.151, 16.55], [6.746, 9.803, 15.437], [4.153, 2.978, 14.62], [5.488, 9.105, 13.698], [2.464, 3.043, 18.73], [4.438, 9.886, 18.091], [6.008, 6.333, 13.373], [3.516, 7.681, 17.038], [6.249, 1.676, 15.521], [7.995, 0.36, 11.374], [2.066, 4.156, 14.366], [4.814, 0.968, 20.17], [4.324, 10.663, 12.039], [8.79, 0.706, 18.034], [7.521, 4.269, 19.952], [8.902, 0.307, 15.586], [10.561, 8.139, 15.996], [10.382, 9.688, 17.895], [2.742, 1.471, 16.501]]}, "notes_on_the_results": {"known_limit": "Where our DFT code holds a lanthanide's 4f shell in the core, it uses pslibrary's PAW files with an added f projector. That projector was set by agreement with VASP, so a repeat in VASP isn't wholly independent. "}, "run_times": ["melt and quench of 2 cells with the learned potential PET-MAD, 64 runs (164 atoms): 2,258 to 6,462 s each on 4 vCPUs (AMD EPYC, Intel Xeon).", "r²SCAN relaxation in our DFT code, 128 runs (164 atoms): 135 to 974 s each on 16 vCPUs (AMD EPYC, Intel Xeon).", "HSE06 single point in our DFT code, 4 runs (164 atoms): 419 to 680 s each on 16 vCPUs (AMD EPYC, Intel Xeon)."]}